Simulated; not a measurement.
{"formula": "Mn2FeV3(PO4)6", "space_group": "P1", "property": "Bader charges", "method": {"name": "r²SCAN+U (U = 1.7 eV on Mn, 2.5 eV on Fe and 1 eV on V), with Bader's analysis of the density", "program": "our DFT code", "known_error": "In our tests on over 100 crystals, our DFT code's and VASP's mean charges of an element differed by 0.01 e in the median, and by about 0.3 e at most, in perchlorates, where our DFT code's match a calculation with all the electrons."}, "notes": ["Sites are numbered by element in the order of the structure's list, and are given only where an element's atoms differ by 0.05 e or more.", "A Bader charge is not an oxidation state: in a salt it's usually smaller, and in an alloy it also counts how the atoms share the space.", "Our own script averages the atoms' charges, and gives any maximum of the density on a bond between two like atoms of a non-metal or metalloid to those atoms.", "The remaining notes are on the crystal's structure and ground state.", "In our tests on oxides, the gap in r²SCAN with a U missed measured ones by 0.5 eV on average, and was about as often too wide as too narrow.", "r²SCAN+U can choose the wrong magnetic order, or give one to a crystal that really has none.", "With a U, an order of the d orbitals can distort a crystal far more than it really does."], "caution": "The crystal's structure or ground state is in some doubt; see the notes after the results.", "values": {"mean_charges_e": {"Mn": 1.64, "Fe": 2.07, "V": 2.25, "P": 3.9, "O": -1.48}, "charges_of_unlike_sites_e": {"V1": 2.32, "V2": 2.32, "V3": 2.09, "O1": -1.42, "O2": -1.5, "O3": -1.48, "O4": -1.52, "O5": -1.42, "O6": -1.43, "O7": -1.48, "O8": -1.47, "O9": -1.42, "O10": -1.43, "O11": -1.51, "O12": -1.47, "O13": -1.51, "O14": -1.43, "O15": -1.51, "O16": -1.47, "O17": -1.5, "O18": -1.5, "O19": -1.52, "O20": -1.52, "O21": -1.5, "O22": -1.5, "O23": -1.47, "O24": -1.52}, "mean_basin_volumes_Å3": {"Mn": 11.5, "Fe": 7.5, "V": 7.1, "P": 2.8, "O": 15.2}}, "structure": {"cell": {"a": 8.498, "b": 8.506, "c": 8.525, "alpha": 60.18, "beta": 60.32, "gamma": 60.31}, "sites": [["Mn", "1a", 0, 0, 0], ["Mn", "1a", 0.499, 0.5, 0.4973], ["Fe", "1a", 0.8542, 0.8554, 0.8543], ["V", "1a", 0.1432, 0.1444, 0.1434], ["V", "1a", 0.3549, 0.3563, 0.3548], ["V", "1a", 0.6426, 0.641, 0.6405], ["P", "1a", 0.0424, 0.4576, 0.7489], ["P", "1a", 0.2486, 0.9607, 0.5402], ["P", "1a", 0.4563, 0.7508, 0.0418], ["P", "1a", 0.5401, 0.2497, 0.9601], ["P", "1a", 0.749, 0.0424, 0.4564], ["P", "1a", 0.9593, 0.5406, 0.2475], ["O", "1a", 0.0054, 0.3817, 0.1786], ["O", "1a", 0.0131, 0.6183, 0.801], ["O", "1a", 0.0643, 0.262, 0.9149], ["O", "1a", 0.0865, 0.9522, 0.7325], ["O", "1a", 0.1171, 0.4934, 0.3189], ["O", "1a", 0.1806, 0.0066, 0.3809], ["O", "1a", 0.2379, 0.4334, 0.5836], ["O", "1a", 0.2601, 0.9164, 0.0677], ["O", "1a", 0.3197, 0.1186, 0.4934], ["O", "1a", 0.381, 0.1821, 0.0038], ["O", "1a", 0.4115, 0.7669, 0.5494], ["O", "1a", 0.4314, 0.5845, 0.2378], ["O", "1a", 0.4872, 0.7014, 0.8798], ["O", "1a", 0.4935, 0.3202, 0.1176], ["O", "1a", 0.5505, 0.4127, 0.766], ["O", "1a", 0.5836, 0.2385, 0.4323], ["O", "1a", 0.6171, 0.8022, 0.0145], ["O", "1a", 0.6974, 0.8807, 0.4864], ["O", "1a", 0.7332, 0.0876, 0.951], ["O", "1a", 0.7656, 0.5494, 0.4087], ["O", "1a", 0.8013, 0.0123, 0.6174], ["O", "1a", 0.8812, 0.4904, 0.6945], ["O", "1a", 0.9149, 0.0664, 0.2612], ["O", "1a", 0.9521, 0.7335, 0.0851]], "relaxed_in": "r²SCAN+U (U = 1.7 eV on Mn, 2.5 eV on Fe and 1 eV on V)", "starting_structure": "a calculated one from the Materials Project"}, "ground_state": {"method": "r²SCAN+U", "program": "our DFT code", "energy_above_hull_meV_per_atom": 0, "magnetic_order": "antiferromagnetic", "kind_of_order_is_decided_in_this_method": false}, "notes_on_the_results": {"notes": ["The remaining notes are on the crystal's structure and ground state.", "The crystal's structure is within 0.1 Å of space group R3.", "The crystal's relaxation began in space group R3 with 36 atoms in the primitive cell, and didn't keep that symmetry.", "The magnetic order is undecided, since the lowest states are too close to rank with confidence."]}, "run_times": {"this_property": ["Our DFT code, r²SCAN+U single point with Bader charges (72 atoms, 96 k-points, spin-polarised): 8.4 min on 32 vCPUs (AMD EPYC)."]}}